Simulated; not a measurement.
{"formula": "Bi4MgTe7", "space_group": "P-3m1", "property": "phonon spectrum", "method": {"name": "harmonic phonons by finite displacements in r²SCAN+rVV10", "program": "The DFT code for the forces and phonopy 4.13 for the interpolation, with our own scripts for the force constants and sums", "known_error": "In our tests of r²SCAN on insulators without moments, the highest optical frequency at Γ, without any longitudinal shift, was typically 1.3% from the measured one (91 crystals) and the entropy at 298 K 1.2% (62), with nine in ten within about 6 and 4%, but one soft polar mode was 30% too low."}, "notes": ["The force constants are from frozen waves at 4 distinct wavevectors, on a superlattice that is at least 8 Å across.", "The LO–TO splitting is from Born charges and ε∞ found by perturbation theory with r²SCAN.", "The optical frequencies at Γ are without the shift of the longitudinal modes.", "The sums over the modes are given whether or not the crystal survives to each temperature, and leave out anharmonicity and thermal expansion.", "An instability between the calculated wavevectors could be missed, as could a weak one to a uniform strain.", "The Debye temperature is that of a Debye spectrum with the same mean frequency, and can lie far from the usual one, which rests on the sound waves.", "The dispersion's lines are in the reciprocal axes of the conventional cell, and run from Γ up to the wave that doubles the primitive cell. A point with * is interpolated, which is least sure for the lowest branches, and can make a real mode imaginary. At ζ = 0 the longitudinal modes have their shift for that direction. On a superlattice under 10 Å across, a low mode with * can be off by half or more, as one was in our test of HfVGe.", "The vibrations are calculated without spin–orbit coupling, which can shift them with such heavy atoms.", "The remaining notes are on the crystal's structure and ground state.", "The ground state's two gaps alone don't show whether spin–orbit coupling has inverted the bands.", "Without spin–orbit coupling, the gap in r²SCAN+rVV10 of a compound of Pb, Bi or Po can be far wider than the real one, as it is in PbTe and Bi₂Te₃.", "With spin–orbit coupling a gap in r²SCAN+rVV10 is usually too narrow, unless the bands are inverted, so it needn't be nearer the real one than the gap without."], "caution": "Some of these results are doubtful; see the notes after them.", "structure": {"cell": {"a": 4.366, "c": 24.413}, "sites": [["Bi", "2d", "1/3", "2/3", 0.152], ["Bi", "2d", "1/3", "2/3", 0.416], ["Mg", "1a", 0, 0, 0], ["Te", "1b", 0, 0, 0.5], ["Te", "2c", 0, 0, 0.2219], ["Te", "2d", "1/3", "2/3", 0.6547], ["Te", "2d", "1/3", "2/3", 0.9342]], "relaxed_in": "r²SCAN+rVV10", "starting_structure": "a calculated one, made by putting other elements into a structure from the Materials Project or the Crystallography Open Database and relaxing it with the learned potential PET-OMat"}, "values": {"has_imaginary_modes": false, "highest_frequency_cm-1": 234, "optical_frequencies_at_gamma_cm-1": [15, 15, 22, 27, 27, 38, 38, 43, 55, 55, 59, 66, 66, 73, 73, 90, 101, 101, 105, 105, 107, 107, 110, 110, 116, 118, 139, 148, 148, 150, 169, 169, 220], "highest_longitudinal_frequency_at_gamma_cm-1": 234, "frequencies_at_zone_boundary_cm-1": {"A": [10, 10, 10, 10, 14, 14, 27, 27, 38, 38, 44, 56, 56, 59, 64, 64, 75, 75, 94, 101, 101, 104, 104, 109, 109, 110, 110, 118, 118, 146, 148, 148, 150, 169, 169, 234], "M": [32, 38, 41, 42, 44, 47, 51, 52, 57, 59, 64, 67, 71, 72, 79, 81, 82, 87, 98, 99, 100, 100, 101, 104, 105, 108, 108, 111, 116, 121, 126, 129, 134, 157, 169, 203], "L": [32, 38, 41, 41, 45, 47, 51, 52, 57, 59, 64, 67, 71, 72, 79, 81, 82, 87, 96, 100, 101, 101, 102, 102, 105, 107, 110, 110, 116, 122, 126, 129, 134, 157, 169, 203]}, "dispersion_cm-1": {"(ζ, 0, 0)": {"ζ = 0": [0, 0, 0, 15, 15, 22, 27, 27, 38, 38, 43, 55, 59, 62, 66, 66, 73, 90, 91, 101, 105, 105, 107, 107, 110, 110, 116, 118, 125, 139, 148, 148, 150, 169, 183, 220], "ζ = 1/4*": [33, 36, 37, 38, 40, 41, 43, 45, 55, 55, 59, 60, 65, 73, 73, 84, 85, 94, 97, 98, 99, 102, 103, 104, 109, 113, 117, 119, 122, 131, 133, 134, 137, 167, 170, 202], "ζ = 1/2": [32, 38, 41, 42, 44, 47, 51, 52, 57, 59, 64, 67, 71, 72, 79, 81, 82, 87, 98, 99, 100, 100, 101, 104, 105, 108, 108, 111, 116, 121, 126, 129, 134, 157, 169, 203]}, "(ζ, ζ, 0)": {"ζ = 0": [0, 0, 0, 15, 15, 22, 27, 27, 38, 38, 43, 55, 59, 62, 66, 66, 73, 90, 91, 101, 105, 105, 107, 107, 110, 110, 116, 118, 125, 139, 148, 148, 150, 169, 183, 220], "ζ = 1/3*": [40, 40, 45, 45, 48, 50, 52, 52, 64, 67, 67, 72, 79, 83, 83, 91, 91, 93, 95, 95, 98, 101, 102, 102, 106, 106, 106, 108, 108, 118, 118, 119, 120, 158, 182, 182], "ζ = 1/2": [32, 38, 41, 42, 44, 47, 51, 52, 57, 59, 64, 67, 71, 72, 79, 81, 82, 87, 98, 99, 100, 100, 101, 104, 105, 108, 108, 111, 116, 121, 126, 129, 134, 157, 169, 203]}, "(0, 0, ζ)": {"ζ = 0": [0, 0, 0, 15, 15, 22, 27, 27, 38, 38, 43, 55, 55, 59, 66, 66, 73, 73, 94, 101, 101, 105, 105, 107, 107, 110, 110, 118, 118, 147, 148, 148, 150, 169, 169, 234], "ζ = 1/4*": [5, 5, 7, 13, 13, 19, 27, 27, 38, 38, 43, 56, 56, 59, 65, 65, 74, 74, 94, 101, 101, 104, 104, 108, 108, 110, 110, 118, 118, 146, 148, 148, 150, 169, 169, 234], "ζ = 1/2": [10, 10, 10, 10, 14, 14, 27, 27, 38, 38, 44, 56, 56, 59, 64, 64, 75, 75, 94, 101, 101, 104, 104, 109, 109, 110, 110, 118, 118, 146, 148, 148, 150, 169, 169, 234]}}, "density_of_states": {"bin_width_cm-1": 20, "percent_of_modes": [1, 7, 21, 13, 15, 23, 11, 3, 3, 2, 1, 0]}, "mean_frequency_cm-1": 91, "mean_frequency_by_element_cm-1": {"Bi": 70, "Mg": 169, "Te": 91}, "debye_temperature_of_the_mean_frequency_K": 174, "widest_gap_cm-1": 7, "branch_groups": [{"branches": 33, "range_cm-1": [0, 150], "kinetic_energy_percent": {"Te": 63, "Bi": 36}}, {"branches": 3, "range_cm-1": [157, 234], "kinetic_energy_percent": {"Mg": 90}}], "zero_point_energy_meV_per_atom": 16.9, "vibrational_free_energy_meV_per_atom": {"50 K": 15, "100 K": 6, "200 K": -27, "298 K": -71, "600 K": -253, "1000 K": -554}, "vibrational_entropy_J_per_K_mol_atoms": {"50 K": 10.1, "100 K": 22.9, "200 K": 38.8, "298 K": 48.5, "600 K": 65.7, "1000 K": 78.4}, "isochoric_heat_capacity_J_per_K_mol_atoms": {"50 K": 14.8, "100 K": 21.3, "200 K": 23.9, "298 K": 24.5, "600 K": 24.8, "1000 K": 24.9}, "isochoric_specific_heat_at_298_K_J_per_g_K": 0.168, "mean_on_site_force_constant_N_per_m": {"Bi": 76, "Mg": 42, "Te": 69}, "rms_displacement_along_one_axis_at_298_K_Å": {"Bi": 0.118, "Mg": 0.126, "Te": 0.108}, "rms_displacement_along_one_axis_at_0_K_Å": {"Bi": 0.038, "Mg": 0.067, "Te": 0.041}, "rms_displacement_by_axis_at_298_K_Å": {"Bi": {"c": 0.131, "perpendicular to c": 0.111}, "Mg": {"c": 0.134, "perpendicular to c": 0.122}, "Te": {"c": 0.116, "perpendicular to c": 0.104}}}, "ground_state": {"method": "r²SCAN+rVV10", "program": "dft", "energy_above_hull_meV_per_atom": 4, "magnetic_order": "none"}, "notes_on_the_results": {"notes": ["The zone's boundary is listed only where a wave doubles the cell. The softest mode there has 56% of its kinetic energy on Bi and 44% on Te, and moves the atoms mostly perpendicular to c.", "The displacements are rough, since they rest on long waves that slide layers, chains or molecules past one another."]}, "run_times": {"this_property": ["r²SCAN+rVV10 single point, 47 runs: from 10 s (12 atoms, 200 k-points) to 1.8 min (24 atoms, 100 k-points) on 16 vCPUs, summing to 48 min.", "r²SCAN DFPT permittivity and Born charges with their ground state (12 atoms, 98 k-points, 200-point k-mesh for the density and further k-points of its own for the field's response): 2.6 min on 16 vCPUs (AMD EPYC).", "phonopy, phonon spectrum and thermal properties from given force constants (12 atoms): 2 s on 4 vCPUs (AMD EPYC).", "phonopy, phonon density of states from given force constants (12 atoms): 1 s on 4 vCPUs (AMD EPYC).", "phonopy, phonon dispersion from given force constants (12 atoms): 2 s on 4 vCPUs (AMD EPYC).", "Together these used 14 vCPU-hours."]}}